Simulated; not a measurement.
{"formula": "KLiNpBr5", "space_group": "C2/c", "property": "Bader charges", "method": {"name": "r²SCAN+U (U = 1 eV on Np), with Bader's analysis of the density", "program": "our DFT code", "known_error": "In our tests on over 100 crystals, our DFT code's and VASP's mean charges of an element differed by 0.01 e in the median, and by about 0.3 e at most, in perchlorates, where our DFT code's match a calculation with all the electrons."}, "notes": ["Sites are numbered by element in the order of the structure's list, and are given only where an element's atoms differ by 0.05 e or more.", "A Bader charge is not an oxidation state: in a salt it's usually smaller, and in an alloy it also counts how the atoms share the space.", "Our own script averages the atoms' charges, and gives any maximum of the density on a bond between two like atoms of a non-metal or metalloid to those atoms.", "The values leave out spin–orbit coupling.", "The remaining notes are on the crystal's structure and ground state.", "The ground state's moments on neptunium are the spins alone, without the orbital moments that spin–orbit coupling brings. The real moments on neptunium, and their order, may be quite different, or they may vanish.", "With spin–orbit coupling a gap in r²SCAN+U is usually too narrow, so it needn't be nearer the real one than the gap without.", "r²SCAN+U can choose the wrong magnetic order, or give one to a crystal that really has none."], "caution": "The crystal's structure or ground state is in some doubt; see the notes after the results.", "structure": {"cell": {"a": 9.323, "b": 12.702, "c": 10.521, "beta": 113.07}, "sites": [["K", "4e", 0, 0.3613, 0.25], ["Li", "4e", 0, 0.689, 0.25], ["Np", "4a", 0, 0, 0], ["Br", "4e", 0, 0.0996, 0.25], ["Br", "8f", 0.1287, 0.1999, 0.6262], ["Br", "8f", 0.1821, 0.4326, 0.9402]], "relaxed_in": "r²SCAN+U (U = 1 eV on Np)", "starting_structure": "a calculated one from the Alexandria database"}, "values": {"mean_charges_e": {"K": 0.88, "Li": 0.9, "Np": 2.01, "Br": -0.76}, "charges_of_unlike_sites_e": {"Br1": -0.7, "Br2": -0.77, "Br3": -0.77}, "mean_basin_volumes_Å3": {"K": 23.9, "Li": 4.0, "Np": 22.3, "Br": 45.1}}, "ground_state": {"method": "r²SCAN+U", "program": "our DFT code", "energy_above_hull_meV_per_atom": 45, "magnetic_order": "ferromagnetic", "kind_of_order_is_decided_in_this_method": false}, "notes_on_the_results": {"notes": ["The basins leave out 4% of the cell, where the density is under 0.001 electrons per bohr³.", "The remaining notes are on the crystal's structure and ground state.", "The magnetic order is undecided, since the lowest states are too close to rank with confidence."]}, "run_times": {"this_property": ["Our DFT code, r²SCAN+U single point with Bader charges (16 atoms, 96 k-points, spin-polarised): 66 s on 16 vCPUs (Intel Xeon)."]}}